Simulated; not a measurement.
{"formula": "VNi14In", "space_group": "P4/mmm", "property": "relaxed structure and formation energy", "method": {"name": "r²SCAN", "program": "dft", "known_error": "On magnetic metals in our tests, it missed measured formation enthalpies by 0.08 eV per atom and volumes by 2% on average. Its competing phases and elements may have used any of our builds. Put on one zero, their energies agreed within 0.13 meV per atom in nine of ten, but about one magnetic run in fifty ended in another state."}, "notes": ["A learned potential took the relaxation's first steps, and DFT finished it. No distortion of lower symmetry was looked for, except any that an order of spins or orbitals brings, so the crystal may be unstable against one.", "The hull is built from a list of measured and predicted phases of these elements, in the same method. Most of those were relaxed by a learned potential and then loosely by DFT, which in a few left the potential's cell as it was.", "In our tests the cohesive energies of 22 transition metals missed by 0.4 eV per atom on average, and a compound carries its elements' errors in proportion.", "The states at the Fermi level are averaged over about 0.1 eV.", "A label such as Ni1 counts that element's sites, in the structure's order.", "The formation energy is relative to bcc V, ferromagnetic fcc Ni and tetragonal In.", "Our list of phases has no other structure of this formula, so none was compared.", "r²SCAN can give a metal moments that are too large, or that the real one lacks, and can choose the wrong order."], "structure": {"cell": {"a": 5.033, "c": 7.052}, "sites": [["V", "1a", 0, 0, 0], ["Ni", "1b", 0, 0, 0.5], ["Ni", "1d", 0.5, 0.5, 0.5], ["Ni", "2e", 0, 0.5, 0.5], ["Ni", "2f", 0, 0.5, 0], ["Ni", "8r", 0.2435, 0.2435, 0.2597], ["In", "1c", 0.5, 0.5, 0]], "relaxed_in": "r²SCAN", "before_relaxation": {"source": "a guess, made by putting other elements into a known structure and scaling its cell", "space_group": "P4/mmm", "cell": {"a": 5.077, "c": 7.114}, "sites": [["V", "1a", 0, 0, 0], ["Ni", "1b", 0, 0, 0.5], ["Ni", "1d", 0.5, 0.5, 0.5], ["Ni", "2e", 0, 0.5, 0.5], ["Ni", "2f", 0, 0.5, 0], ["Ni", "8r", 0.248, 0.248, 0.2519], ["In", "1c", 0.5, 0.5, 0]]}}, "values": {"formation_energy_eV_per_atom": -0.025, "energy_above_hull_meV_per_atom": 59, "cohesive_energy_eV_per_atom": 4.54, "band_gap_eV": 0.0, "states_at_fermi_level_per_eV_per_atom": 1.04, "unenhanced_sommerfeld_coefficient_mJ_per_K2_per_mol_of_atoms": 2.45, "density_g_per_cm3": 9.18, "volume_Å3_per_atom": 11.17, "magnetic_order": "ferrimagnetic", "kind_of_order_is_decided_in_this_method": true, "net_moment_μB_per_formula_unit": 6.56, "dimensions_of_bonding": 3, "is_polar": false, "nearest_neighbours_Å": {"Ni–Ni": 2.42, "Ni–In": 2.52, "V–Ni": 2.52}, "neighbours": {"V": "12 Ni at 2.52 Å [cuboctahedron]", "Ni1 and Ni3": "12 Ni at 2.42 to 2.52 Å [cuboctahedron]", "Ni2": "12 Ni (8 at 2.49 and 4 at 2.52 Å) [cuboctahedron]", "Ni4": "2 V at 2.52 Å, 2 In at 2.52 Å and 8 Ni at 2.55 Å [cuboctahedron]", "Ni5": "10 Ni at 2.42 to 2.58 Å, 1 V at 2.52 Å and 1 In at 2.59 Å [cuboctahedron]", "In": "12 Ni (4 at 2.52 and 8 at 2.59 Å) [cuboctahedron]"}, "shortest_distances_of_other_pairs_Å": {"V–In": 3.56}, "lowest_mixture_of_other_formulas": [{"formula": "Ni", "share_of_atoms": 0.625}, {"formula": "VNi3", "space_group": "I4/mmm", "share_of_atoms": 0.25, "formation_energy_eV_per_atom": -0.223, "structure_is_from": "the Materials Project"}, {"formula": "NiIn", "space_group": "P6/mmm", "share_of_atoms": 0.125, "formation_energy_eV_per_atom": -0.222, "structure_is_from": "the Materials Project"}], "energy_above_that_mixture_meV_per_atom": 59}, "run_times": {"relaxation_and_ground_state": ["The learned potential PET-OMat, first guess at the structure, which DFT may not use (16 atoms): 7 s on 4 vCPUs (Intel Xeon).", "r²SCAN single point (16 atoms, 64 k-points, spin-polarised): 62 s on 16 vCPUs (AMD EPYC).", "r²SCAN relaxation (16 atoms, 216 k-points, spin-polarised, 5 steps): 19 s on 16 vCPUs (Intel Xeon).", "r²SCAN single point, 29 runs (16 atoms, 256 k-points, light settings): from 21 s to 2.7 min (spin-polarised) on 4 vCPUs, summing to 37 min.", "r²SCAN single point, 39 runs (16 atoms, spin-polarised): from 8 s to 2.6 min (both of those: 256 k-points, light settings) on 16 vCPUs, summing to 35 min.", "r²SCAN single point with band energies (16 atoms, 1,210 k-points, bands at 138 k-points, spin-polarised): 1.8 min on 16 vCPUs (Intel Xeon).", "Together these used 13 vCPU-hours."]}}